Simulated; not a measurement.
{"formula": "CsNH2SO3", "space_group": "P2_1/c", "property": "band gap under pressure", "method": {"name": "r²SCAN, from cells of slightly less and more volume with the shape and atoms relaxed, at 0 K", "program": "dft", "known_error": "In our tests of r²SCAN on nine mostly stiff crystals without moments, the gap's dE/d ln V was on average 1.0 eV from the measured one and its dE/dP 7 meV per GPa, though a soft crystal's error per GPa can be many times that."}, "notes": ["The remaining notes are on the crystal's structure and ground state.", "The gap in r²SCAN is typically 20 to 30% too narrow, by our tests."], "caution": "The crystal's structure or ground state is in some doubt; see the notes after the results.", "values": {"gap_slope_with_pressure_meV_per_GPa": 205, "gap_slope_with_log_volume_eV": -3.25, "least_direct_gap_slope_with_log_volume_eV": -3.31, "hydrostatic_bulk_modulus_GPa": 15.8}, "structure": {"cell": {"a": 8.231, "b": 7.61, "c": 8.431, "beta": 116.14}, "sites": [["Cs", "4e", 0.1846, 0.1449, 0.4433], ["N", "4e", 0.3573, 0.5325, 0.6443], ["H", "4e", 0.3663, 0.6084, 0.7481], ["H", "4e", 0.4841, 0.0104, 0.1693], ["S", "4e", 0.277, 0.6509, 0.4605], ["O", "4e", 0.105, 0.7209, 0.4431], ["O", "4e", 0.2581, 0.525, 0.3218], ["O", "4e", 0.4064, 0.7089, 0.9764]], "relaxed_in": "r²SCAN", "starting_structure": "a measured one from the Crystallography Open Database"}, "ground_state": {"method": "r²SCAN", "program": "dft", "energy_above_hull_meV_per_atom": 60, "band_gap_eV": 5.97, "magnetic_order": "none"}, "notes_on_the_results": {"notes": ["With 2% less and more volume (steps of 0.02 in ln V), and the shape and atoms relaxed, the pressure changes by +0.35 and −0.29 GPa, which is a bulk modulus of 15.8 GPa. Each 1% of volume changes a by 0.13%, b by 0.26% and c by 0.52%, and the angles too.", "The r²SCAN gap changes by +65 meV when squeezed and by −65 meV when stretched, so dE/d ln V is −3.25 eV and dE/dP is 205.3 meV per GPa.", "The least direct gap changes by +66 meV when squeezed and by −66 meV when stretched, so its dE/d ln V is −3.31 eV and its dE/dP is 208.7 meV per GPa.", "The remaining notes are on the crystal's structure and ground state.", "Learned potentials relaxed some other structures of this formula and put them higher, and DFT didn't calculate them, so one may still be lower."]}, "run_times": {"this_property": ["r²SCAN relaxation in a fixed cell, 9 runs (32 atoms, 90 k-points): from 17 s (2 steps) to 40 s (7 steps) on 16 vCPUs (AMD EPYC), summing to 4.7 min.", "r²SCAN single point with band energies, 3 runs (32 atoms, 3×3×3 k-mesh): from 11 s (bands at 37 k-points) to 15 s (bands at 33 k-points) on 16 vCPUs (AMD EPYC), summing to 40 s.", "Together these used 85 vCPU-minutes."]}}